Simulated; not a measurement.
{"formula": "PuIr2", "space_group": "Fd-3m", "property": "phonon-limited electrical resistivity", "method": {"name": "Harmonic phonons and their coupling to each spin's electrons by linear response in PBEsol, without spin–orbit coupling, and then the Boltzmann equation with the spins held in the ground state's order, whose result our own script scales to the converged plasma energies", "program": "dft", "known_error": "It leaves out magnons and disorder of the spins, and in our tests it gave 0.24 to 0.79 times the measured resistivities of seven magnets that are ordered at 300 K, and Fe's current a polarisation of 21%, against 77% measured in a film (arXiv:2412.20531), but no crystal in those tests has f electrons among its bands."}, "notes": ["The mesh of phonons stands for a supercell 15 Å wide.", "Magnons and disorder of the spins are left out. They add to the resistivity and mix the two spins' currents, the more so the nearer the ordering temperature is, which isn't calculated here. PBEsol treats the f electrons of Pu as ordinary band electrons, which is wrong where they are nearly localised. Spin–orbit coupling, which mixes the spins, is left out too, and may matter with Pu and Ir.", "A magnet's phonons are interpolated plainly, with no correction from the mesh for the Fermi surface, which can put λ a fifth or more off.", "These numbers are for spins that are held in order, which can itself make directions differ. If the real crystal orders only below 300 K, or not at all, then at 300 K its current isn't polarised, and any disordered moments may scatter more than the phonons do.", "It's in PBEsol since we don't run r²SCAN's linear response on magnets.", "The remaining notes are on the crystal's structure and ground state.", "A partly filled 5f shell has several states in r²SCAN, and a calculation can end in one that is up to 0.1 eV per atom above the lowest, with another gap and another ranking of the magnetic orders. In our tests, r²SCAN's volumes for metals with moments on plutonium ran from 6% too small to 10% too large.", "The ground state's moments on plutonium are the spins alone, without the orbital moments that spin–orbit coupling brings. The real moments on plutonium, and their order, may be quite different, and in many such metals they vanish.", "DFT can miss strong correlation in the 5f bands of plutonium, so the real states at the Fermi level may be quite different.", "r²SCAN can give a metal moments that are too large, or that the real one lacks, and can choose the wrong order."], "caution": "Some of these results are doubtful; see the notes after them.", "structure": {"origin_choice": 2, "cell": {"a": 7.562}, "sites": [["Pu", "8a", 0.125, 0.125, 0.125], ["Ir", "16d", 0.5, 0.5, 0.5]], "relaxed_in": "r²SCAN", "starting_structure": "a measured one from the Crystallography Open Database"}, "values": {"resistivity_300K_microohm_cm": 140, "principal_resistivity_300K_microohm_cm": [120, 150, 150], "current_weighted_mean_free_path_300K_nm": 1.1, "size_of_the_currents_spin_polarisation_percent": 0, "carriers_by_spin": {"each": {"plasma_energy_eV": 1.6, "states_at_fermi_level_per_eV_per_atom": 1.5, "electron_phonon_coupling_lambda": 0.57, "transport_electron_phonon_coupling": 0.61}}}, "ground_state": {"method": "r²SCAN", "program": "dft", "energy_above_hull_meV_per_atom": 0, "magnetic_order": "antiferromagnetic"}, "notes_on_the_results": {"notes": ["The values aren't for the structure given, but for the one to which it relaxes again in PBEsol, where its volume is 3.6% smaller. The moments within its atoms' spheres are 3% below the ground state's.", "The resistivity that is given without an axis is the inverse of the conductivity's mean over directions, any mean free path is a mean too, and each plasma energy a root mean square. The mean free path is so short that a real crystal's resistivity would begin to saturate.", "The two spins conduct alike along every direction, so the current isn't polarised.", "Any mean free path isn't scaled to the converged plasma energies, and its convergence wasn't checked. With an eighth of the points on the mesh for the Fermi surface, the resistivity differs by up to 7%. For a spin that carries much of the current, the density of states on the mesh for the Fermi surface is 4% above the converged one, so λ is probably about as much too high. The phonons' own mesh wasn't refined. At q = (0.75, 0.25, 0.25) and q = (−0.25, 0.25, 0.25) in the reciprocal axes of the cell that is given, where a distortion would double the magnetic cell, the phonons are merely interpolated, so an instability there could be missed.", "The remaining notes are on the crystal's structure and ground state.", "In its magnetic order, a distortion strains the crystal by up to 0.6%, which is averaged out in the structure that is given."]}, "run_times": {"this_property": ["PBEsol single point (12 atoms, 49 k-points, spin-polarised): 8 s on 4 vCPUs (Intel Xeon).", "PBEsol single point (12 atoms, 500 k-points, spin-polarised): 13 s on 16 vCPUs (AMD EPYC).", "PBEsol relaxation (12 atoms, 196 k-points, spin-polarised, 7 steps): 47 s on 16 vCPUs (AMD EPYC).", "PBEsol DFPT electron–phonon coupling with its ground state and Boltzmann resistivity (12 atoms, 128 k-points, 16-point q-mesh, 3,456-point fine k- and q-mesh, spin-polarised): 3.5 h on 60 vCPUs (Intel Xeon).", "Together these used 210 vCPU-hours."]}}